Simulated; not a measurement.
{"formula": "Li2La3AmSb2O12", "space_group": "P1", "property": "refractive index and optical absorption", "method": {"name": "r²SCAN by independent particles, moved to HSE06's gap, without excitons, local fields, phonons or spin–orbit coupling", "program": "dft", "known_error": "We have no test on magnets, and in our tests on 54 other crystals with direct gaps over 1.2 eV, it missed the refractive index measured below the gap by 3% on average."}, "notes": ["Spin–orbit coupling, which is left out, splits a partly filled f shell, and may change the gap and this spectrum markedly.", "The onsets share the error of HSE06's gap. We have no test on such magnets, and in our tests on four magnetic dioxides of actinides HSE06 missed the measured gap by 0.3 eV on average.", "Coordinates of k are in the reciprocal axes of the conventional cell.", "The remaining notes are on the crystal's structure and ground state.", "Nearly all the compounds of Am from which the hull is built are copies of like elements' compounds, so a missing competing phase is likelier than usual.", "A partly filled 5f shell has several states in r²SCAN, and a calculation can end in one that is up to 0.1 eV per atom above the lowest, with another gap and another ranking of the magnetic orders. In our tests against measurement, r²SCAN bound trivalent americium too weakly, by about 0.8 eV for each Am atom, and tetravalent by 0.4. So it can make americium divalent where it really isn't.", "The ground state's moments on americium are the spins alone, without the orbital moments that spin–orbit coupling brings. In trivalent americium, the usual kind, the orbital moment cancels the spin, so americium may really have no moment.", "r²SCAN puts the filled 5f levels of americium too high and the empty ones too low, so the real gap may be much wider than r²SCAN's, as it was by 1.5 to 2 eV in our tests of three dioxides.", "The ground state's two gaps alone don't show whether spin–orbit coupling has inverted the bands.", "With spin–orbit coupling a gap in r²SCAN is usually too narrow, unless the bands are inverted, so it needn't be nearer the real one than the gap without.", "r²SCAN can choose the wrong magnetic order, or give one to a crystal that really has none."], "caution": "Some of these results are doubtful; see the notes after them.", "structure": {"cell": {"a": 5.598, "b": 5.74, "c": 7.943, "alpha": 89.97, "beta": 90.34, "gamma": 90.42}, "sites": [["Li", "1a", 0, 0, 0], ["Li", "1a", 0.496, 0.5021, 0.5064], ["La", "1a", 0.009, 0.5498, 0.2518], ["La", "1a", 0.4884, 0.0486, 0.2535], ["La", "1a", 0.9881, 0.454, 0.7542], ["Am", "1a", 0.5067, 0.9504, 0.7517], ["Sb", "1a", -0.0006, 0.001, 0.5053], ["Sb", "1a", 0.498, 0.5005, 1.0012], ["O", "1a", 0.098, 0.0294, 0.745], ["O", "1a", 0.1866, 0.2883, 0.4551], ["O", "1a", 0.2094, 0.3098, 0.0469], ["O", "1a", 0.2865, 0.8099, 0.4621], ["O", "1a", 0.3095, 0.7868, 0.0478], ["O", "1a", 0.4125, 0.5324, 0.7604], ["O", "1a", 0.5857, 0.4738, 0.2433], ["O", "1a", 0.6827, 0.2119, 0.952], ["O", "1a", 0.7102, 0.1877, 0.5526], ["O", "1a", 0.7855, 0.6941, 0.9593], ["O", "1a", 0.8073, 0.7167, 0.5532], ["O", "1a", 0.912, 0.9753, 0.2633]], "relaxed_in": "r²SCAN", "starting_structure": "a guess, made by putting other elements into another crystal's structure, with its cell estimated from like compounds, by learned potentials and a fit to DFT's volumes"}, "values": {"refractive_index_at_long_wavelengths": 1.9, "electronic_permittivity": 3.63, "refractive_index_at_589_nm": 1.93, "refractive_index_at_589_nm_by_polarisation": {"at 11° from c": 1.92, "at 10° from b": 1.93, "at 12° from a": 1.94}, "birefringence_at_long_wavelengths": 0.022, "birefringence_at_589_nm": 0.024, "abbe_number": 54, "onset_of_direct_absorption_at_1_per_μm_eV": 3.54, "onset_above_band_gap_eV": 0.1, "onset_of_direct_absorption_at_10_per_μm_eV": 7.85, "direct_absorption_at_589_nm_per_μm": 0, "efficiency_of_an_ideal_solar_cell_0.5_μm_thick_by_direct_absorption_percent": 0.7}, "ground_state": {"method": "r²SCAN", "program": "dft", "energy_above_hull_meV_per_atom": 14, "magnetic_order": "ferromagnetic", "kind_of_order_is_decided_in_this_method": false}, "notes_on_the_results": {"notes": ["Every transition is moved up by 2.73 eV, which makes the least direct gap 3.49 eV, as in HSE06. The band gap in HSE06 is 3.43 eV, and without phonons nothing is absorbed between the two.", "The transition across r²SCAN's least direct gap, at the zone-boundary point k = (0.5, −0.5, 0), is forbidden or nearly so: its Kane energy 2|p|²/m is under 0.01 eV. No transition at that point up to 3.0 eV higher has a mean Kane energy of 1 eV.", "Some polarisation reaches 1 per μm at 3.53 eV, but from 3.76 to 5.27 eV none does, and only at 5.36 eV do they all. The first polarisation lies at 13° from a and the last at 34° from a, 41° apart. In between, the strongest absorption falls back to 0.00 per μm, at 4.63 eV.", "Up to 10 eV, the mean ε₂, smoothed by 0.1 eV, has peaks of 0.25 at 3.6 eV, 0.42 at 6.7 eV and 4.4 at 9.1 eV.", "The shift exceeds the gap that it corrects, so the strength of the absorption near the edge is uncertain. Where that absorption is strong, the index is uncertain too, even at long wavelengths. In a magnet one shift for all transitions is crude, and those within an ion's own shell, which colour many such crystals, are missing. With Am, spin–orbit coupling could lower the edge by anything from almost nothing to about 1.2 eV, and no value from this spectrum is corrected for that. If p, d or f levels of Am and Sb form a band edge, spin–orbit coupling mixes them, which can brighten a weak or forbidden transition, though not one that parity forbids, and can shrink the spread between polarisations. r²SCAN misplaces the f levels of La and Am, so the transitions from or to them are unreliable.", "A weaker band lies below the main absorption, and the onset at 1 per μm may be either's.", "The remaining notes are on the crystal's structure and ground state.", "The magnetic order is undecided, since the lowest states are too close to rank with confidence."]}, "run_times": {"this_property": ["HSE06 single point with band energies, 2 runs (20 atoms, 36 k-points, bands at 7 k-points, spin-polarised): 8.5 to 15 min each on 16 vCPUs.", "PBEsol+U single point, 2 runs (20 atoms, 12 k-points, spin-polarised): 17 to 41 s each on 4 vCPUs (Intel Xeon).", "PBEsol+U search for the lowest filling of the orbitals (20 atoms, 12 k-points, spin-polarised, light settings): 86 s on 4 vCPUs (Intel Xeon).", "r²SCAN single point with independent-particle optics, 2 runs (20 atoms, 160 k-points, spin-polarised): 5.6 min (1 k-point for the optics, 74 empty bands) and 20 min (105 empty bands, k·p interpolation between the k-points) on 16 vCPUs (Intel Xeon).", "Together these used 13 vCPU-hours."]}}